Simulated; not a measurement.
{"formula": "Fe4Ir2InSi", "space_group": "P-4m2", "property": "plasma frequency and Fermi velocity", "method": {"name": "r²SCAN", "program": "The DFT code and BoltzTraP2 26.3.1", "known_error": "In our tests on 28 metals, its plasma frequencies missed the measured ones by 13% in the median and were mostly too high, most of all in the magnets Fe and FeSn, at 1.7 and 2.6 times the measured."}, "notes": ["BoltzTraP2 interpolated the bands from 180 irreducible k-points. The sums over the Fermi surface are at 300 K, without spin–orbit coupling. The plasma frequency is Drude's, unscreened. All electrons are taken to have one mean free path λ, which isn't calculated. Correlations that make electrons heavier are left out.", "These are the figures of the magnetic order that is given, and can change much with that order.", "The remaining notes are on the crystal's structure and ground state.", "r²SCAN puts the magnetic metals Cr, Fe and Co too low in energy beside many of their compounds, so one that has been made can seem unstable, most of all where that element is among its competing phases.", "r²SCAN can give a metal moments that are too large, or that the real one lacks, and can choose the wrong order."], "structure": {"cell": {"a": 4.136, "c": 6.296}, "sites": [["Fe", "1a", 0, 0, 0], ["Fe", "1c", 0.5, 0.5, 0.5], ["Fe", "2g", 0, 0.5, 0.2684], ["Ir", "2g", 0, 0.5, 0.7212], ["In", "1b", 0.5, 0.5, 0], ["Si", "1d", 0, 0, 0.5]], "relaxed_in": "r²SCAN", "starting_structure": "a calculated one from the Open Quantum Materials Database"}, "values": {"plasma_frequency_eV": 4.12, "rms_fermi_velocity_1e5_m_per_s": 4.03, "resistivity_times_mean_free_path_1e-16_ohm_m2": 13.6, "lowest_plasma_frequency_eV": 4.1, "highest_plasma_frequency_eV": 4.13, "resistivity_times_mean_free_path_along_best_axis_1e-16_ohm_m2": 12.7, "resistivity_times_mean_free_path_along_worst_axis_1e-16_ohm_m2": 15.9, "spin_polarisation_of_current_percent": 55}, "ground_state": {"method": "r²SCAN", "program": "dft", "energy_above_hull_meV_per_atom": 106, "magnetic_order": "ferromagnetic"}, "notes_on_the_results": {"notes": ["The plasma frequency is 4.13 eV in the ab plane and 4.10 along c, with a root mean square of 4.12.", "The resistivity times λ is 12.7 × 10⁻¹⁶ Ω m² in the ab plane and 15.9 along c, with a harmonic mean of 13.6.", "The mean plasma frequency is 3.62 eV for the majority spin and 1.96 eV for the minority spin, which add in squares. In these sums the two spins have 0.20 and 0.34 states per eV and atom, with root-mean-square velocities of 5.85 and 2.41 × 10⁵ m/s. With one relaxation time, the current's spin polarisation is 55%, in favour of the majority spin."]}, "run_times": {"this_property": ["r²SCAN single point with band energies, 3 runs (8 atoms, 810 k-points, spin-polarised): from 23 s (bands at 180 k-points) to 38 s (bands at 320 k-points) on 16 vCPUs (Intel Xeon), summing to 90 s.", "BoltzTraP2, band interpolation and Boltzmann transport, 2 runs (8 atoms, 12 bands): 22 s (75 irreducible k-points) and 22 s (180 irreducible k-points) on 4 vCPUs (AMD EPYC).", "Together these used 27 vCPU-minutes."]}}